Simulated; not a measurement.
{"formula": "CaAuCdIn", "space_group": "Cmc2_1", "property": "electric field gradients and quadrupole couplings", "method": {"name": "r²SCAN", "program": "dft", "known_error": "These runs use's own PAW data, which differ from the ground state's."}, "notes": ["The gradients are for atoms at rest. Vzz is the tensor's principal value of largest size. A coupling is the size of eQVzz/h, for the isotope's tabulated quadrupole moment Q (Stone, IAEA, INDC(NDS)-0833, 2021).", "Spin–orbit coupling is left out, which can move the gradients at and beside Au and In. In our tests it moved some heavy elements' by next to nothing, and Bi's in Bi₂Se₃ by over half."], "caution": "Some of these results are doubtful; see the notes after them.", "values": {"sites": {"Ca": {"Vzz_1e21_V_per_m2": 2.49, "asymmetry": 0.5, "isotope": "43Ca", "quadrupole_coupling_size_MHz": 2.46, "highest_NQR_line_MHz": 0.513}, "Au": {"Vzz_1e21_V_per_m2": 16.4, "asymmetry": 0.09, "Vzz_axis": "at 72° to its shortest bond (to In)", "isotope": "197Au", "quadrupole_coupling_size_MHz": 217, "highest_NQR_line_MHz": 108}, "Cd": {"Vzz_1e21_V_per_m2": -4.07, "asymmetry": 0.36}, "In": {"Vzz_1e21_V_per_m2": -5.69, "asymmetry": 0.6, "isotope": "115In", "quadrupole_coupling_size_MHz": 106, "highest_NQR_line_MHz": 17.2}}}, "structure": {"cell": {"a": 4.512, "b": 10.442, "c": 7.941}, "sites": [["Ca", "4a", 0, 0.0696, 0], ["Au", "4a", 0, 0.2206, 0.4969], ["Cd", "4a", 0, 0.3649, 0.1938], ["In", "4a", 0, 0.3594, 0.8019]], "relaxed_in": "r²SCAN", "starting_structure": "a calculated one from the Open Quantum Materials Database"}, "ground_state": {"method": "r²SCAN", "program": "dft", "energy_above_hull_meV_per_atom": 0, "magnetic_order": "none"}, "notes_on_the_results": {"notes": ["Among the atoms of Au, Vzz lies along 2 different directions.", "By Löwdin's projections in the DFT code, Au's d orbitals hold 9.68 electrons, and dxy + dx²−y² − (dxz + dyz)/2 − dz² is −0.02, with z along the axis of Vzz. These counts move charge from anions to cations, so they compare only between sites with like neighbours, and to about 0.03 electron. A positive imbalance makes Vzz more positive, but uneven p orbitals, which aren't counted, often outweigh it.", "The gradient at Au is less sure than the known error says. Those of linear gold(I) were 11 to 38% too small, and those of square-planar gold(III) up to 1.9 mm/s off, most of all where the measured one is near zero.", "At Ca, Cd and In, a coarser mesh of k-points may change the gradient by up to a quarter, or by 0.04 × 10²¹ V/m² where it is small."]}, "run_times": {"this_property": ["r²SCAN single point with electric field gradients (8 atoms, 2,240 k-points): 2.8 min on 4 vCPUs (Intel Xeon).", "r²SCAN single point with electric field gradients on a coarser k-mesh as a check (8 atoms, 1,024 k-points): 2.1 min on 4 vCPUs (Intel Xeon).", "r²SCAN single point (8 atoms, 480 k-points): 30 s on 4 vCPUs (AMD EPYC).", "Together these used 22 vCPU-minutes."]}}